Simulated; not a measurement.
{"property": "how strain changes a point defect's energies", "host": "bcc Ta", "formula": "Ta", "defect": "Rh on a site of Ta", "symbol": "Rh_Ta", "method": "Plane-wave PAW DFT, in a supercell of 128 sites with 6×6×6 k-points, Methfessel–Paxton smearing of 0.2 eV and the defect's own symmetry, at 0 K and without vibrations, dispersion or spin–orbit coupling. It started on that site and was rattled and relaxed, and no other site was searched. PBEsol relaxed the atoms to 0.005 eV/Å without strain, and to 0.01 at each strain of the series. r²SCAN and RPBE each moved the atoms again, without strain. Each method has its own lattice and elastic constants, and its cutoff's middle is 390 eV in PBEsol, 450 eV in r²SCAN and 390 eV in RPBE. Each relaxed cell was searched for lower electronic states of that symmetry. A strained one starts from the unstrained structure and magnetic order, so another form may come lower under strain. Dipoles come from the stress less the perfect supercell's, averaged over the defect's own symmetry.", "known_error": "On about 4×4×4 k-points the main method (PBEsol, or RPBE in Fe, Co and Ni) missed 63 measured volumes of solutes and vacancies in elemental metals by just over 25% of their mean size on average, with every clear sign right, which narrowly fails a mark that was set beforehand. It was worst in iron and for both vacancies that were checked, whose contractions came out about twice the measured ones. No compound was checked. The series' departures from straight lines depend on the k-mesh, and are unsure.", "definitions": "Strain and stress are positive in tension. The conventional cell's a lies along x and its b in the plane of x and y, and tensors are listed as xx, yy, zz, yz, xz and xy. The elastic dipole is minus the formation energy's slope in the strain, with the atoms' chemical potentials fixed. The relaxation volume is that energy's slope in the pressure, where 1 Å³ is 6.24 meV/GPa. It's the crystal's change of volume at a fixed number of sites. An atom's listed neighbours are only its nearest, and may leave out bonds that are over about a tenth longer. Under biaxial strain the crystal is a film on the named plane with a free face, and under uniaxial stress a bar along the named direction with free sides, both by linear elasticity.", "notes": [], "host_crystal": {"space_group": "Im-3m", "a_b_c_Å": {"PBEsol": [3.281, 3.281, 3.281], "r²SCAN": [3.304, 3.304, 3.304], "RPBE": [3.339, 3.339, 3.339]}, "volume_per_atom_Å3": {"PBEsol": 17.65, "r²SCAN": 18.04, "RPBE": 18.61}, "bulk_modulus_GPa": {"PBEsol": 206, "r²SCAN": 201, "RPBE": 186}, "elastic_constants_in_PBEsol_GPa": {"C11": 286, "C12": 166, "C44": 77}}, "structure_in_PBEsol": {"point_group_within_0.04_Å": "m-3m", "in_words": "One Rh has 8 Ta at 2.81 Å, and lies on a site of Ta, which in the perfect crystal has 8 neighbours at a mean 2.84 Å.", "nearest_atoms_Å": ["Rh 0.00 0.00 0.00", "Ta 1.62 1.62 -1.62", "Ta -1.62 -1.62 1.62", "Ta -1.62 -1.62 -1.62", "Ta -1.62 1.62 -1.62", "Ta 1.62 1.62 1.62", "Ta 1.62 -1.62 -1.62", "Ta 1.62 -1.62 1.62", "Ta -1.62 1.62 1.62"]}, "Bader_charges_and_volumes_in_PBEsol": "Rh -1.31 e and 19.6 Å³", "elastic_dipole_eV": {"PBEsol": [-6.5, -6.5, -6.5, 0.0, 0.0, 0.0], "r²SCAN": [-6.8, -6.8, -6.8, 0.0, 0.0, 0.0], "RPBE": [-6.2, -6.2, -6.2, 0.0, 0.0, 0.0]}, "relaxation_volume_Å3": {"PBEsol": -5.0, "r²SCAN": -5.4, "RPBE": -5.3}, "slopes_of_the_formation_energy": {"meV_per_%_of_biaxial_strain": {"(1 1 0)": {"PBEsol": 62, "r²SCAN": 66, "RPBE": 61}}, "meV_per_%_of_strain_under_uniaxial_stress": {"[1 0 0]": {"PBEsol": 17, "r²SCAN": 17, "RPBE": 15}}}, "agreement_of_the_methods": "Each of the defect's volumes and slopes has 3 methods. Of the 3 that aren't close to zero, they agree on every sign, and their range is a median 7% of the largest size.", "series_in_PBEsol": {"hydrostatic_pressure": {"volume_change_%": [-1.5, 0.0, 1.5], "pressure_GPa": [3.18, 0.0, -3.0], "defect": {"change_in_formation_energy_meV": [-99, 0, 96], "mean_distance_from_Rh_to_its_8_nearest_Ta_Å": [2.794, 2.808, 2.822]}}, "biaxial_strain_on_(1 1 0)": {"strain_%": [-2.0, -1.0, 0.0, 1.0, 2.0], "stress_GPa": [-6.45, -3.11, 0.0, 2.81, 5.25], "volume_change_per_unit_strain": 0.96, "defect": {"change_in_formation_energy_meV": [-132, -64, 0, 60, 113], "mean_distance_from_Rh_to_its_8_nearest_Ta_Å": [2.79, 2.799, 2.808, 2.817, 2.825]}}, "uniaxial_stress_along_[1 0 0]": {"strain_%": [-1.0, 0.0, 1.0], "stress_GPa": [-1.66, 0.0, 1.61], "volume_change_per_unit_strain": 0.26, "defect": {"change_in_formation_energy_meV": [-17, 0, 17], "mean_distance_from_Rh_to_its_8_nearest_Ta_Å": [2.806, 2.808, 2.81]}}}, "run_times": ["PBEsol relaxation, in the DFT code (128 atoms): 122 s on 32 vCPUs (AMD EPYC).", "PBEsol relaxation and search for lower states of the perfect supercell, in the DFT code (128 atoms): 123 s on 32 vCPUs (AMD EPYC).", "PBEsol relaxation and search for lower states, in the DFT code (128 atoms): 645 s on 32 vCPUs (AMD EPYC).", "PBEsol relaxations and searches for lower states under strain of the perfect supercell, in the DFT code, 3 runs (128 atoms): 315 to 1,614 s each on 32 vCPUs (AMD EPYC).", "PBEsol relaxations and searches for lower states under strain, in the DFT code, 3 runs (128 atoms): 1,043 to 8,617 s each on 32 vCPUs (AMD EPYC, Intel Xeon).", "r²SCAN relaxation and search for lower states of the perfect supercell, in the DFT code (128 atoms): 304 s on 32 vCPUs (AMD EPYC).", "r²SCAN relaxation and search for lower states, in the DFT code (128 atoms): 1,381 s on 32 vCPUs (AMD EPYC 9755).", "RPBE relaxation and search for lower states of the perfect supercell, in the DFT code (128 atoms): 116 s on 32 vCPUs (AMD EPYC).", "RPBE relaxation and search for lower states, in the DFT code (128 atoms): 1,436 s on 32 vCPUs (Intel Xeon)."]}